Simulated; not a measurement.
{"material": "amorphous Ta₀.₈Ca₀.₂O₂.₂ on GaN", "family": "amorphous insulators on GaN and silicon carbide", "design": {"channel": "GaN", "host": "Ta", "guest": "Ca", "share": 0.2, "nitrogen": 0}, "what": "one periodic stack of amorphous Ta₀.₈Ca₀.₂O₂.₂ and GaN(0001), with two interfaces", "formula": "Ca7Ga120Ta28H18N120O86", "method": "Quenched from the melt with the learned potential PET-MAD, and partly relaxed in r²SCAN with the channel's inner planes held. The barriers use this stack's line-up, HSE06 edges for the channel, and dielectric-dependent PBE0 edges for the vibrating glass. The channel is two mirrored halves, whose backs are capped with hydrogen and face each other across a gap.", "check_against_measurements": {"summary": "Barriers for holes were compared with 18 photoemission values from three groups, mostly of simple oxides on GaN. A change of insulator within one group's values was 0.63 eV off, against 1.03 eV for predicting no change, but among the metal oxides alone it was hardly better than predicting no change. Barriers for electrons failed the same check (1.6 eV off, no better than no change), and oxynitrides, the interface's own dipole and the other properties are unchecked.", "properties": {"barrier for holes": {"bar": "missed, with an error in a change of 0.63 eV, where 0.5 was allowed and predicting no change gives 1.03", "least_change_taken_as_resolved": "0.65 eV"}}, "failed": {"barrier for electrons": "an error in a change of 1.63 eV, against a bar of 0.50 and 1.60 for predicting no change"}}, "known_limit": "Against 12 measured cases on GaN and SiC, ten of this method's conduction edges were within about 0.8 eV, as often high as low. MgO's was about 3 eV too low, and that of an oxide of Al and Ti 1.5 eV too high. So a change in the barrier for electrons between insulators was no better than predicting none.", "caveats": ["By our own rule, a cell is partly crystallised if its cations' strongest Bragg peak is over half a perfect crystal's. Glassy ones have 0.15 to 0.4 of it, and some lie between.", "The hybrid's gaps of these glasses can miss those of real films by about 2 eV either way. Silica's is 9.9 eV against a measured 8.9 (Afanas'ev and Stesmans, 2000), and MgO's barriers on GaN are 2.3 eV for holes and 0.1 for electrons, against a measured 1.2 and 2.8 (Supardan and colleagues, 2019)."], "against_photoemission": "This very pair wasn't compared. In the check's Ta₂O₅ on GaN, the insulator's conduction edge over the channel's valence edge is 0.78 eV above one group's measured value, and the barrier for holes is 0.44 eV above one group's measured value. This design may miss by another amount.", "quench_ps": 14.4, "partly_crystallised": false, "strongest_bragg_peak_of_the_cations": 0.242, "barriers_ev": {"electrons": 1.223, "holes": 1.221}, "r2scan_gap_at_one_k_point_ev": 2.431, "largest_force_left_ev_angstrom": 0.162, "structure_from_learned_potential": {"lattice_angstrom": [[9.567, 5.524, 0.0], [-9.567, 5.524, 0.0], [0.0, 0.0, 48.272]], "sites_fractional": [["Ga", 0.0025, 0.4978, 0.5795], ["Ga", 0.1642, 0.8274, 0.5824], ["Ga", 0.0013, 0.9983, 0.5792], ["Ga", 0.1659, 0.3295, 0.5831], ["Ga", 0.3337, 0.6684, 0.5822], ["Ga", 0.3329, 0.1643, 0.5834], ["Ga", 0.5021, 0.5002, 0.58], ["Ga", 0.6654, 0.8347, 0.5833], ["Ga", 0.4988, 0.9974, 0.5805], ["Ga", 0.6669, 0.3305, 0.579], ["Ga", 0.833, 0.6642, 0.5798], ["Ga", 0.8349, 0.1652, 0.5807], ["N", 0.1673, 0.6645, 0.5673], ["N", 0.331, 0.9974, 0.5688], ["N", 0.1702, 0.1672, 0.568], ["N", 0.3319, 0.4987, 0.5694], ["N", 0.5005, 0.8324, 0.568], ["N", 0.499, 0.3304, 0.5682], ["N", 0.6684, 0.6702, 0.5681], ["N", 0.8316, 0.9969, 0.5678], ["N", 0.6671, 0.1635, 0.5675], ["N", 0.8334, 0.4974, 0.5668], ["N", 0.0005, 0.8304, 0.5677], ["N", 0.0018, 0.3306, 0.5677], ["Ga", 0.1673, 0.667, 0.5274], ["Ga", 0.3326, 0.9998, 0.5281], ["Ga", 0.168, 0.1676, 0.5278], ["Ga", 0.3323, 0.4998, 0.5282], ["Ga", 0.5003, 0.833, 0.5277], ["Ga", 0.4991, 0.3323, 0.5276], ["Ga", 0.6672, 0.6682, 0.5276], ["Ga", 0.8323, 0.999, 0.5276], ["Ga", 0.6669, 0.1659, 0.5272], ["Ga", 0.8336, 0.4997, 0.5269], ["Ga", 0.0007, 0.8329, 0.5274], ["Ga", 0.0006, 0.3327, 0.5274], ["N", 0.0, 0.5, 0.5142], ["N", 0.1667, 0.8333, 0.5142], ["N", 0.0, 0.0, 0.5142], ["N", 0.1667, 0.3333, 0.5142], ["N", 0.3333, 0.6667, 0.5142], ["N", 0.3333, 0.1667, 0.5142], ["N", 0.5, 0.5, 0.5142], ["N", 0.6667, 0.8333, 0.5142], ["N", 0.5, 0.0, 0.5142], ["N", 0.6667, 0.3333, 0.5142], ["N", 0.8333, 0.6667, 0.5142], ["N", 0.8333, 0.1667, 0.5142], ["Ga", 0.0, 0.5, 0.4736], ["Ga", 0.1667, 0.8333, 0.4736], ["Ga", 0.0, 0.0, 0.4736], ["Ga", 0.1667, 0.3333, 0.4736], ["Ga", 0.3333, 0.6667, 0.4736], ["Ga", 0.3333, 0.1667, 0.4736], ["Ga", 0.5, 0.5, 0.4736], ["Ga", 0.6667, 0.8333, 0.4736], ["Ga", 0.5, 0.0, 0.4736], ["Ga", 0.6667, 0.3333, 0.4736], ["Ga", 0.8333, 0.6667, 0.4736], ["Ga", 0.8333, 0.1667, 0.4736], ["N", 0.1667, 0.6667, 0.4604], ["N", 0.3333, 1.0, 0.4604], ["N", 0.1667, 0.1667, 0.4604], ["N", 0.3333, 0.5, 0.4604], ["N", 0.5, 0.8333, 0.4604], ["N", 0.5, 0.3333, 0.4604], ["N", 0.6667, 0.6667, 0.4604], ["N", 0.8333, 1.0, 0.4604], ["N", 0.6667, 0.1667, 0.4604], ["N", 0.8333, 0.5, 0.4604], ["N", 0.0, 0.8333, 0.4604], ["N", 1.0, 0.3333, 0.4604], ["Ga", 0.1667, 0.6667, 0.4198], ["Ga", 0.3333, 1.0, 0.4198], ["Ga", 0.1667, 0.1667, 0.4198], ["Ga", 0.3333, 0.5, 0.4198], ["Ga", 0.5, 0.8333, 0.4198], ["Ga", 0.5, 0.3333, 0.4198], ["Ga", 0.6667, 0.6667, 0.4198], ["Ga", 0.8333, 1.0, 0.4198], ["Ga", 0.6667, 0.1667, 0.4198], ["Ga", 0.8333, 0.5, 0.4198], ["Ga", 0.0, 0.8333, 0.4198], ["Ga", 1.0, 0.3333, 0.4198], ["N", 0.0, 0.5, 0.4066], ["N", 0.1667, 0.8333, 0.4066], ["N", 0.0, 0.0, 0.4066], ["N", 0.1667, 0.3333, 0.4066], ["N", 0.3333, 0.6667, 0.4066], ["N", 0.3333, 0.1667, 0.4066], ["N", 0.5, 0.5, 0.4066], ["N", 0.6667, 0.8333, 0.4066], ["N", 0.5, 0.0, 0.4066], ["N", 0.6667, 0.3333, 0.4066], ["N", 0.8333, 0.6667, 0.4066], ["N", 0.8333, 0.1667, 0.4066], ["Ga", 0.0, 0.5, 0.366], ["Ga", 0.1667, 0.8333, 0.366], ["Ga", 0.0, 0.0, 0.366], ["Ga", 0.1667, 0.3333, 0.366], ["Ga", 0.3333, 0.6667, 0.366], ["Ga", 0.3333, 0.1667, 0.366], ["Ga", 0.5, 0.5, 0.366], ["Ga", 0.6667, 0.8333, 0.366], ["Ga", 0.5, 0.0, 0.366], ["Ga", 0.6667, 0.3333, 0.366], ["Ga", 0.8333, 0.6667, 0.366], ["Ga", 0.8333, 0.1667, 0.366], ["N", 0.1667, 0.6667, 0.3528], ["N", 0.3333, 1.0, 0.3528], ["N", 0.1667, 0.1667, 0.3528], ["N", 0.3333, 0.5, 0.3528], ["N", 0.5, 0.8333, 0.3528], ["N", 0.5, 0.3333, 0.3528], ["N", 0.6667, 0.6667, 0.3528], ["N", 0.8333, 1.0, 0.3528], ["N", 0.6667, 0.1667, 0.3528], ["N", 0.8333, 0.5, 0.3528], ["N", 0.0, 0.8333, 0.3528], ["N", 1.0, 0.3333, 0.3528], ["H", 0.3333, 1.0, 0.3316], ["H", 0.1667, 0.1667, 0.3316], ["H", 0.3333, 0.5, 0.3316], ["H", 0.5, 0.8333, 0.3316], ["H", 0.6667, 0.6667, 0.3316], ["H", 0.6667, 0.1667, 0.3316], ["H", 0.8333, 0.5, 0.3316], ["H", 0.0, 0.8333, 0.3316], ["H", 1.0, 0.3333, 0.3316], ["Ga", 0.9913, 0.4831, 0.9953], ["Ga", 0.1633, 0.8291, 0.0011], ["Ga", 0.002, 0.9998, 0.0009], ["Ga", 0.1655, 0.3309, 0.0025], ["Ga", 0.3272, 0.6627, 0.0005], ["Ga", 0.3356, 0.1695, 0.0], ["Ga", 0.5037, 0.4988, 0.9997], ["Ga", 0.6648, 0.8309, 0.0015], ["Ga", 0.4973, 0.9984, 0.0036], ["Ga", 0.6761, 0.3253, 0.9961], ["Ga", 0.8334, 0.6658, 0.9999], ["Ga", 0.8324, 0.1775, 0.0011], ["N", 0.1613, 0.6614, 0.013], ["N", 0.329, 0.9992, 0.0131], ["N", 0.1678, 0.1647, 0.0143], ["N", 0.3358, 0.4993, 0.0124], ["N", 0.4968, 0.8285, 0.014], ["N", 0.5047, 0.333, 0.0126], ["N", 0.6682, 0.6664, 0.0135], ["N", 0.833, 0.0038, 0.0112], ["N", 0.6598, 0.1618, 0.0156], ["N", 0.8339, 0.4989, 0.0109], ["N", 0.9969, 0.8315, 0.0138], ["N", 0.0045, 0.3351, 0.0151], ["Ga", 0.1651, 0.6649, 0.0531], ["Ga", 0.3323, 0.0003, 0.0539], ["Ga", 0.1673, 0.1664, 0.0542], ["Ga", 0.3343, 0.5003, 0.0535], ["Ga", 0.4993, 0.8322, 0.0542], ["Ga", 0.5016, 0.3332, 0.0528], ["Ga", 0.6671, 0.666, 0.0539], ["Ga", 0.8336, 0.0015, 0.0532], ["Ga", 0.6661, 0.1675, 0.0547], ["Ga", 0.8337, 0.4989, 0.0522], ["Ga", 0.9994, 0.8326, 0.054], ["Ga", 0.0007, 0.335, 0.0543], ["N", 0.0, 0.5, 0.0671], ["N", 0.1667, 0.8333, 0.0671], ["N", 0.0, 0.0, 0.0671], ["N", 0.1667, 0.3333, 0.0671], ["N", 0.3333, 0.6667, 0.0671], ["N", 0.3333, 0.1667, 0.0671], ["N", 0.5, 0.5, 0.0671], ["N", 0.6667, 0.8333, 0.0671], ["N", 0.5, 0.0, 0.0671], ["N", 0.6667, 0.3333, 0.0671], ["N", 0.8333, 0.6667, 0.0671], ["N", 0.8333, 0.1667, 0.0671], ["Ga", 0.0, 0.5, 0.1076], ["Ga", 0.1667, 0.8333, 0.1076], ["Ga", 0.0, 0.0, 0.1076], ["Ga", 0.1667, 0.3333, 0.1076], ["Ga", 0.3333, 0.6667, 0.1076], ["Ga", 0.3333, 0.1667, 0.1076], ["Ga", 0.5, 0.5, 0.1076], ["Ga", 0.6667, 0.8333, 0.1076], ["Ga", 0.5, 0.0, 0.1076], ["Ga", 0.6667, 0.3333, 0.1076], ["Ga", 0.8333, 0.6667, 0.1076], ["Ga", 0.8333, 0.1667, 0.1076], ["N", 0.1667, 0.6667, 0.1209], ["N", 0.3333, 1.0, 0.1209], ["N", 0.1667, 0.1667, 0.1209], ["N", 0.3333, 0.5, 0.1209], ["N", 0.5, 0.8333, 0.1209], ["N", 0.5, 0.3333, 0.1209], ["N", 0.6667, 0.6667, 0.1209], ["N", 0.8333, 1.0, 0.1209], ["N", 0.6667, 0.1667, 0.1209], ["N", 0.8333, 0.5, 0.1209], ["N", 0.0, 0.8333, 0.1209], ["N", 1.0, 0.3333, 0.1209], ["Ga", 0.1667, 0.6667, 0.1614], ["Ga", 0.3333, 1.0, 0.1614], ["Ga", 0.1667, 0.1667, 0.1614], ["Ga", 0.3333, 0.5, 0.1614], ["Ga", 0.5, 0.8333, 0.1614], ["Ga", 0.5, 0.3333, 0.1614], ["Ga", 0.6667, 0.6667, 0.1614], ["Ga", 0.8333, 1.0, 0.1614], ["Ga", 0.6667, 0.1667, 0.1614], ["Ga", 0.8333, 0.5, 0.1614], ["Ga", 0.0, 0.8333, 0.1614], ["Ga", 1.0, 0.3333, 0.1614], ["N", 0.0, 0.5, 0.1747], ["N", 0.1667, 0.8333, 0.1747], ["N", 0.0, 0.0, 0.1747], ["N", 0.1667, 0.3333, 0.1747], ["N", 0.3333, 0.6667, 0.1747], ["N", 0.3333, 0.1667, 0.1747], ["N", 0.5, 0.5, 0.1747], ["N", 0.6667, 0.8333, 0.1747], ["N", 0.5, 0.0, 0.1747], ["N", 0.6667, 0.3333, 0.1747], ["N", 0.8333, 0.6667, 0.1747], ["N", 0.8333, 0.1667, 0.1747], ["Ga", 0.0, 0.5, 0.2152], ["Ga", 0.1667, 0.8333, 0.2152], ["Ga", 0.0, 0.0, 0.2152], ["Ga", 0.1667, 0.3333, 0.2152], ["Ga", 0.3333, 0.6667, 0.2152], ["Ga", 0.3333, 0.1667, 0.2152], ["Ga", 0.5, 0.5, 0.2152], ["Ga", 0.6667, 0.8333, 0.2152], ["Ga", 0.5, 0.0, 0.2152], ["Ga", 0.6667, 0.3333, 0.2152], ["Ga", 0.8333, 0.6667, 0.2152], ["Ga", 0.8333, 0.1667, 0.2152], ["N", 0.1667, 0.6667, 0.2285], ["N", 0.3333, 1.0, 0.2285], ["N", 0.1667, 0.1667, 0.2285], ["N", 0.3333, 0.5, 0.2285], ["N", 0.5, 0.8333, 0.2285], ["N", 0.5, 0.3333, 0.2285], ["N", 0.6667, 0.6667, 0.2285], ["N", 0.8333, 1.0, 0.2285], ["N", 0.6667, 0.1667, 0.2285], ["N", 0.8333, 0.5, 0.2285], ["N", 0.0, 0.8333, 0.2285], ["N", 1.0, 0.3333, 0.2285], ["H", 0.3333, 1.0, 0.2496], ["H", 0.1667, 0.1667, 0.2496], ["H", 0.3333, 0.5, 0.2496], ["H", 0.5, 0.8333, 0.2496], ["H", 0.6667, 0.6667, 0.2496], ["H", 0.6667, 0.1667, 0.2496], ["H", 0.8333, 0.5, 0.2496], ["H", 0.0, 0.8333, 0.2496], ["H", 1.0, 0.3333, 0.2496], ["Ta", 0.4829, 0.3275, 0.9352], ["Ta", 0.0446, 0.9864, 0.8272], ["O", 0.3234, 0.6662, 0.7239], ["O", 0.9915, 0.4882, 0.6178], ["Ca", 0.575, 0.0949, 0.7885], ["Ta", 0.842, 0.2273, 0.6939], ["O", 0.7296, 0.2755, 0.8828], ["O", 0.6946, 0.5763, 0.77], ["O", 0.3367, 0.6867, 0.9616], ["Ta", 0.5518, 0.5257, 0.6545], ["O", 0.2416, 0.0903, 0.8225], ["Ta", 0.5041, 0.8546, 0.9439], ["O", 0.0017, 0.3457, 0.8112], ["O", 0.5575, 0.6657, 0.8051], ["O", 0.7097, 0.0728, 0.6658], ["O", 0.8238, 0.8803, 0.7526], ["O", 0.3849, 0.9575, 0.7146], ["O", 0.3025, 0.305, 0.9177], ["Ta", 0.5834, 0.8717, 0.884], ["O", 0.642, 0.991, 0.9195], ["Ca", 0.914, 0.7273, 0.7645], ["O", 0.636, 0.3686, 0.7165], ["O", 0.5412, 0.3455, 0.7989], ["O", 0.9064, 0.4022, 0.712], ["O", 0.4027, 0.4605, 0.7556], ["O", 1.0, 0.0023, 0.6169], ["O", 0.227, 0.6153, 0.8314], ["O", 0.6874, 0.325, 0.6179], ["O", 0.0276, 0.6185, 0.7868], ["Ta", 0.1795, 0.6379, 0.9312], ["O", 0.3379, 0.1662, 0.6214], ["O", 0.514, 0.9891, 0.8732], ["O", 0.8394, 0.6397, 0.6177], ["O", 0.5333, 0.1706, 0.8332], ["Ca", 0.9769, 0.8374, 0.6502], ["O", 0.0032, 0.2649, 0.6706], ["O", 0.0545, 0.7048, 0.9167], ["O", 0.0884, 0.411, 0.7629], ["O", 0.3633, 0.8037, 0.9164], ["Ta", 0.2891, 0.7974, 0.6458], ["O", 0.7255, 0.7175, 0.6621], ["O", 0.613, 0.3226, 0.9597], ["Ta", 0.6363, 0.1591, 0.6426], ["O", 0.4752, 0.1531, 0.7555], ["O", 0.6356, 0.8014, 0.9627], ["Ta", 0.9838, 0.1395, 0.6396], ["O", 0.4455, 0.2866, 0.8665], ["O", 0.176, 0.5087, 0.9081], ["O", 0.8025, 0.3299, 0.6632], ["O", 0.365, 0.4012, 0.8221], ["O", 0.4775, 0.6385, 0.667], ["Ta", 0.81, 0.5002, 0.6998], ["Ca", 0.2371, 0.3817, 0.879], ["O", 0.5584, 0.7284, 0.9132], ["O", 0.8356, 0.6956, 0.9603], ["Ca", 0.1294, 0.1579, 0.7146], ["O", 0.5263, 0.5152, 0.961], ["O", 0.6839, 0.471, 0.666], ["O", 0.796, 0.1201, 0.7694], ["O", 0.388, 0.3584, 0.6645], ["Ta", 0.4591, 0.8456, 0.7115], ["O", 0.4689, 0.8613, 0.67], ["O", 0.0304, 0.0004, 0.9625], ["Ta", 0.0147, 0.8254, 0.9372], ["O", 0.1, 0.1793, 0.7622], ["O", 0.999, 0.8526, 0.803], ["Ta", 0.8539, 0.499, 0.6373], ["O", 0.8251, 0.2872, 0.9731], ["O", 0.9005, 0.1204, 0.717], ["O", 0.8734, 0.6521, 0.7205], ["O", 0.1395, 0.3029, 0.6212], ["O", 0.5519, 0.9, 0.7482], ["O", 0.2118, 0.3896, 0.7115], ["Ta", 0.747, 0.9735, 0.7386], ["Ta", 0.1177, 0.5335, 0.7984], ["O", 0.6141, 0.5036, 0.9152], ["Ta", 0.9805, 0.2065, 0.7834], ["Ca", 0.2296, 0.4663, 0.6624], ["Ta", 0.1427, 0.1769, 0.9407], ["O", 0.993, 0.1483, 0.9168], ["O", 0.196, 0.6528, 0.6684], ["Ta", 0.262, 0.495, 0.7425], ["O", 0.9544, 0.0794, 0.8123], ["O", 0.8608, 0.9723, 0.6618], ["Ta", 0.5509, 0.1784, 0.873], ["O", 0.2579, 0.9504, 0.6624], ["O", 0.3258, 0.199, 0.9615], ["O", 0.5083, 0.0167, 0.6191], ["O", 0.3079, 0.617, 0.7824], ["O", 0.1044, 0.9914, 0.9136], ["O", 0.5112, 0.9963, 0.9653], ["O", 0.5154, 0.1714, 0.6673], ["Ta", 0.6669, 0.6686, 0.9355], ["O", 0.057, 0.5363, 0.9596], ["O", 0.5281, 0.5146, 0.6171], ["Ta", 0.4085, 0.2603, 0.8283], ["Ta", 0.4215, 0.7116, 0.8182], ["O", 0.8388, 0.1569, 0.6193], ["Ta", 0.9613, 0.0048, 0.8881], ["Ta", 0.5301, 0.5036, 0.7857], ["O", 0.6475, 0.8447, 0.6215], ["Ta", 0.6573, 0.8457, 0.6601], ["O", 0.8401, 0.8113, 0.9165], ["O", 0.4971, 0.1963, 0.9125], ["O", 0.9426, 0.6131, 0.6681], ["O", 0.4795, 0.8884, 0.81], ["O", 0.9739, 0.8832, 0.8607], ["O", 0.3338, 0.6965, 0.6194], ["Ca", 0.728, 0.2257, 0.9314], ["O", 0.1531, 0.8029, 0.6199], ["O", 0.4874, 0.7314, 0.857], ["O", 0.1333, 0.2983, 0.9648], ["O", 0.6649, 0.1362, 0.7145], ["Ta", 0.499, 0.1713, 0.7189], ["O", 0.3362, 0.1669, 0.7037], ["O", 0.0817, 0.1495, 0.8653], ["O", 0.1458, 0.8334, 0.9631], ["Ta", 0.3131, 0.1443, 0.6601], ["O", 0.651, 0.8682, 0.704], ["O", 0.129, 0.1107, 0.6652], ["O", 0.7721, 0.9546, 0.8751]]}, "structure_after_r2scan": {"lattice_angstrom": [[9.567, 5.524, 0.0], [-9.567, 5.524, 0.0], [0.0, 0.0, 48.272]], "sites_fractional": [["Ga", 0.0029, 0.5008, 0.5795], ["Ga", 0.1651, 0.8312, 0.5819], ["Ga", 0.0013, 0.0014, 0.579], ["Ga", 0.166, 0.3322, 0.5824], ["Ga", 0.3334, 0.6712, 0.5825], ["Ga", 0.3336, 0.1675, 0.5827], ["Ga", 0.5026, 0.5035, 0.58], ["Ga", 0.6657, 0.8376, 0.5836], ["Ga", 0.4992, 0.0006, 0.5806], ["Ga", 0.6677, 0.3344, 0.5789], ["Ga", 0.8337, 0.6683, 0.5795], ["Ga", 0.835, 0.1678, 0.5804], ["N", 0.1678, 0.6675, 0.5674], ["N", 0.3323, 0.0008, 0.5686], ["N", 0.1705, 0.1697, 0.5678], ["N", 0.3324, 0.5019, 0.5694], ["N", 0.5006, 0.835, 0.5683], ["N", 0.4999, 0.3341, 0.5681], ["N", 0.6687, 0.6734, 0.5681], ["N", 0.8313, 0.9995, 0.5677], ["N", 0.6673, 0.1666, 0.5676], ["N", 0.8343, 0.5009, 0.5668], ["N", 0.0013, 0.8341, 0.5675], ["N", 0.0016, 0.3334, 0.5676], ["Ga", 0.1674, 0.6673, 0.5274], ["Ga", 0.3329, 0.0002, 0.528], ["Ga", 0.168, 0.1678, 0.5276], ["Ga", 0.3323, 0.5003, 0.5282], ["Ga", 0.5003, 0.8333, 0.5279], ["Ga", 0.4992, 0.3329, 0.5275], ["Ga", 0.6672, 0.6687, 0.5276], ["Ga", 0.8321, 0.9992, 0.5275], ["Ga", 0.6668, 0.1661, 0.5272], ["Ga", 0.8338, 0.5003, 0.5268], ["Ga", 0.0008, 0.8334, 0.5273], ["Ga", 0.0005, 0.3332, 0.5274], ["N", 0.0, 0.5, 0.5142], ["N", 0.1667, 0.8333, 0.5142], ["N", 0.0, 0.0, 0.5142], ["N", 0.1667, 0.3333, 0.5142], ["N", 0.3333, 0.6667, 0.5142], ["N", 0.3333, 0.1667, 0.5142], ["N", 0.5, 0.5, 0.5142], ["N", 0.6667, 0.8333, 0.5142], ["N", 0.5, 0.0, 0.5142], ["N", 0.6667, 0.3333, 0.5142], ["N", 0.8333, 0.6667, 0.5142], ["N", 0.8333, 0.1667, 0.5142], ["Ga", 0.0, 0.5, 0.4736], ["Ga", 0.1667, 0.8333, 0.4736], ["Ga", 0.0, 0.0, 0.4736], ["Ga", 0.1667, 0.3333, 0.4736], ["Ga", 0.3333, 0.6667, 0.4736], ["Ga", 0.3333, 0.1667, 0.4736], ["Ga", 0.5, 0.5, 0.4736], ["Ga", 0.6667, 0.8333, 0.4736], ["Ga", 0.5, 0.0, 0.4736], ["Ga", 0.6667, 0.3333, 0.4736], ["Ga", 0.8333, 0.6667, 0.4736], ["Ga", 0.8333, 0.1667, 0.4736], ["N", 0.1667, 0.6667, 0.4604], ["N", 0.3333, 1.0, 0.4604], ["N", 0.1667, 0.1667, 0.4604], ["N", 0.3333, 0.5, 0.4604], ["N", 0.5, 0.8333, 0.4604], ["N", 0.5, 0.3333, 0.4604], ["N", 0.6667, 0.6667, 0.4604], ["N", 0.8333, 1.0, 0.4604], ["N", 0.6667, 0.1667, 0.4604], ["N", 0.8333, 0.5, 0.4604], ["N", 0.0, 0.8333, 0.4604], ["N", 1.0, 0.3333, 0.4604], ["Ga", 0.1667, 0.6667, 0.4198], ["Ga", 0.3333, 1.0, 0.4198], ["Ga", 0.1667, 0.1667, 0.4198], ["Ga", 0.3333, 0.5, 0.4198], ["Ga", 0.5, 0.8333, 0.4198], ["Ga", 0.5, 0.3333, 0.4198], ["Ga", 0.6667, 0.6667, 0.4198], ["Ga", 0.8333, 1.0, 0.4198], ["Ga", 0.6667, 0.1667, 0.4198], ["Ga", 0.8333, 0.5, 0.4198], ["Ga", 0.0, 0.8333, 0.4198], ["Ga", 1.0, 0.3333, 0.4198], ["N", 0.0, 0.5, 0.4066], ["N", 0.1667, 0.8333, 0.4066], ["N", 0.0, 0.0, 0.4066], ["N", 0.1667, 0.3333, 0.4066], ["N", 0.3333, 0.6667, 0.4066], ["N", 0.3333, 0.1667, 0.4066], ["N", 0.5, 0.5, 0.4066], ["N", 0.6667, 0.8333, 0.4066], ["N", 0.5, 0.0, 0.4066], ["N", 0.6667, 0.3333, 0.4066], ["N", 0.8333, 0.6667, 0.4066], ["N", 0.8333, 0.1667, 0.4066], ["Ga", 0.0, 0.5, 0.366], ["Ga", 0.1667, 0.8333, 0.366], ["Ga", 0.0, 0.0, 0.366], ["Ga", 0.1667, 0.3333, 0.366], ["Ga", 0.3333, 0.6667, 0.366], ["Ga", 0.3333, 0.1667, 0.366], ["Ga", 0.5, 0.5, 0.366], ["Ga", 0.6667, 0.8333, 0.366], ["Ga", 0.5, 0.0, 0.366], ["Ga", 0.6667, 0.3333, 0.366], ["Ga", 0.8333, 0.6667, 0.366], ["Ga", 0.8333, 0.1667, 0.366], ["N", 0.1667, 0.6667, 0.3528], ["N", 0.3333, 1.0, 0.3528], ["N", 0.1667, 0.1667, 0.3528], ["N", 0.3333, 0.5, 0.3528], ["N", 0.5, 0.8333, 0.3528], ["N", 0.5, 0.3333, 0.3528], ["N", 0.6667, 0.6667, 0.3528], ["N", 0.8333, 1.0, 0.3528], ["N", 0.6667, 0.1667, 0.3528], ["N", 0.8333, 0.5, 0.3528], ["N", 0.0, 0.8333, 0.3528], ["N", 1.0, 0.3333, 0.3528], ["H", 0.3333, 1.0, 0.3316], ["H", 0.1667, 0.1667, 0.3316], ["H", 0.3333, 0.5, 0.3316], ["H", 0.5, 0.8333, 0.3316], ["H", 0.6667, 0.6667, 0.3316], ["H", 0.6667, 0.1667, 0.3316], ["H", 0.8333, 0.5, 0.3316], ["H", 0.0, 0.8333, 0.3316], ["H", 1.0, 0.3333, 0.3316], ["Ga", 0.9883, 0.4794, 0.9948], ["Ga", 0.1636, 0.8285, 0.0009], ["Ga", 0.0022, 0.9995, 0.001], ["Ga", 0.1645, 0.3292, 0.0018], ["Ga", 0.3266, 0.6637, 0.0005], ["Ga", 0.3353, 0.1684, 0.9996], ["Ga", 0.5026, 0.4982, 0.9995], ["Ga", 0.6662, 0.8306, 0.0024], ["Ga", 0.4989, 0.9989, 0.0037], ["Ga", 0.6727, 0.3254, 0.9965], ["Ga", 0.8339, 0.6654, 0.9999], ["Ga", 0.8329, 0.1781, 0.001], ["N", 0.1607, 0.6609, 0.0129], ["N", 0.33, 0.999, 0.0129], ["N", 0.1685, 0.1643, 0.0141], ["N", 0.3347, 0.4991, 0.0119], ["N", 0.4974, 0.8283, 0.0141], ["N", 0.5029, 0.3326, 0.0126], ["N", 0.6681, 0.6648, 0.0136], ["N", 0.8338, 0.0042, 0.0115], ["N", 0.661, 0.1633, 0.0156], ["N", 0.8332, 0.4979, 0.0109], ["N", 0.9974, 0.8312, 0.0138], ["N", 0.0055, 0.3348, 0.015], ["Ga", 0.1649, 0.6648, 0.053], ["Ga", 0.3323, 0.0003, 0.0538], ["Ga", 0.1675, 0.1667, 0.0541], ["Ga", 0.3338, 0.5001, 0.0533], ["Ga", 0.499, 0.8322, 0.0544], ["Ga", 0.5011, 0.3331, 0.0529], ["Ga", 0.667, 0.6655, 0.054], ["Ga", 0.834, 0.0019, 0.0534], ["Ga", 0.6662, 0.1677, 0.0547], ["Ga", 0.8338, 0.4989, 0.0523], ["Ga", 0.9994, 0.8326, 0.054], ["Ga", 0.0011, 0.3352, 0.0543], ["N", 0.0, 0.5, 0.0671], ["N", 0.1667, 0.8333, 0.0671], ["N", 0.0, 0.0, 0.0671], ["N", 0.1667, 0.3333, 0.0671], ["N", 0.3333, 0.6667, 0.0671], ["N", 0.3333, 0.1667, 0.0671], ["N", 0.5, 0.5, 0.0671], ["N", 0.6667, 0.8333, 0.0671], ["N", 0.5, 0.0, 0.0671], ["N", 0.6667, 0.3333, 0.0671], ["N", 0.8333, 0.6667, 0.0671], ["N", 0.8333, 0.1667, 0.0671], ["Ga", 0.0, 0.5, 0.1076], ["Ga", 0.1667, 0.8333, 0.1076], ["Ga", 0.0, 0.0, 0.1076], ["Ga", 0.1667, 0.3333, 0.1076], ["Ga", 0.3333, 0.6667, 0.1076], ["Ga", 0.3333, 0.1667, 0.1076], ["Ga", 0.5, 0.5, 0.1076], ["Ga", 0.6667, 0.8333, 0.1076], ["Ga", 0.5, 0.0, 0.1076], ["Ga", 0.6667, 0.3333, 0.1076], ["Ga", 0.8333, 0.6667, 0.1076], ["Ga", 0.8333, 0.1667, 0.1076], ["N", 0.1667, 0.6667, 0.1209], ["N", 0.3333, 1.0, 0.1209], ["N", 0.1667, 0.1667, 0.1209], ["N", 0.3333, 0.5, 0.1209], ["N", 0.5, 0.8333, 0.1209], ["N", 0.5, 0.3333, 0.1209], ["N", 0.6667, 0.6667, 0.1209], ["N", 0.8333, 1.0, 0.1209], ["N", 0.6667, 0.1667, 0.1209], ["N", 0.8333, 0.5, 0.1209], ["N", 0.0, 0.8333, 0.1209], ["N", 1.0, 0.3333, 0.1209], ["Ga", 0.1667, 0.6667, 0.1614], ["Ga", 0.3333, 1.0, 0.1614], ["Ga", 0.1667, 0.1667, 0.1614], ["Ga", 0.3333, 0.5, 0.1614], ["Ga", 0.5, 0.8333, 0.1614], ["Ga", 0.5, 0.3333, 0.1614], ["Ga", 0.6667, 0.6667, 0.1614], ["Ga", 0.8333, 1.0, 0.1614], ["Ga", 0.6667, 0.1667, 0.1614], ["Ga", 0.8333, 0.5, 0.1614], ["Ga", 0.0, 0.8333, 0.1614], ["Ga", 1.0, 0.3333, 0.1614], ["N", 0.0, 0.5, 0.1747], ["N", 0.1667, 0.8333, 0.1747], ["N", 0.0, 0.0, 0.1747], ["N", 0.1667, 0.3333, 0.1747], ["N", 0.3333, 0.6667, 0.1747], ["N", 0.3333, 0.1667, 0.1747], ["N", 0.5, 0.5, 0.1747], ["N", 0.6667, 0.8333, 0.1747], ["N", 0.5, 0.0, 0.1747], ["N", 0.6667, 0.3333, 0.1747], ["N", 0.8333, 0.6667, 0.1747], ["N", 0.8333, 0.1667, 0.1747], ["Ga", 0.0, 0.5, 0.2152], ["Ga", 0.1667, 0.8333, 0.2152], ["Ga", 0.0, 0.0, 0.2152], ["Ga", 0.1667, 0.3333, 0.2152], ["Ga", 0.3333, 0.6667, 0.2152], ["Ga", 0.3333, 0.1667, 0.2152], ["Ga", 0.5, 0.5, 0.2152], ["Ga", 0.6667, 0.8333, 0.2152], ["Ga", 0.5, 0.0, 0.2152], ["Ga", 0.6667, 0.3333, 0.2152], ["Ga", 0.8333, 0.6667, 0.2152], ["Ga", 0.8333, 0.1667, 0.2152], ["N", 0.1667, 0.6667, 0.2285], ["N", 0.3333, 1.0, 0.2285], ["N", 0.1667, 0.1667, 0.2285], ["N", 0.3333, 0.5, 0.2285], ["N", 0.5, 0.8333, 0.2285], ["N", 0.5, 0.3333, 0.2285], ["N", 0.6667, 0.6667, 0.2285], ["N", 0.8333, 1.0, 0.2285], ["N", 0.6667, 0.1667, 0.2285], ["N", 0.8333, 0.5, 0.2285], ["N", 0.0, 0.8333, 0.2285], ["N", 1.0, 0.3333, 0.2285], ["H", 0.3333, 1.0, 0.2496], ["H", 0.1667, 0.1667, 0.2496], ["H", 0.3333, 0.5, 0.2496], ["H", 0.5, 0.8333, 0.2496], ["H", 0.6667, 0.6667, 0.2496], ["H", 0.6667, 0.1667, 0.2496], ["H", 0.8333, 0.5, 0.2496], ["H", 0.0, 0.8333, 0.2496], ["H", 1.0, 0.3333, 0.2496], ["Ta", 0.4833, 0.3208, 0.9341], ["Ta", 0.0494, 0.0239, 0.8296], ["O", 0.3225, 0.6877, 0.726], ["O", 0.9937, 0.4983, 0.6178], ["Ca", 0.5797, 0.1126, 0.7892], ["Ta", 0.8462, 0.2463, 0.6933], ["O", 0.7489, 0.282, 0.8823], ["O", 0.7153, 0.5837, 0.7715], ["O", 0.3391, 0.6965, 0.9615], ["Ta", 0.5535, 0.537, 0.6546], ["O", 0.2439, 0.0873, 0.8277], ["Ta", 0.5162, 0.8562, 0.9453], ["O", 0.9909, 0.3871, 0.8078], ["O", 0.5459, 0.6674, 0.8051], ["O", 0.7131, 0.0867, 0.6665], ["O", 0.8235, 0.9037, 0.753], ["O", 0.393, 0.979, 0.7147], ["O", 0.3035, 0.2978, 0.917], ["Ta", 0.5523, 0.8579, 0.8854], ["O", 0.6435, 0.9893, 0.9198], ["Ca", 0.9201, 0.7691, 0.7648], ["O", 0.6394, 0.3878, 0.716], ["O", 0.481, 0.3704, 0.8009], ["O", 0.9092, 0.4228, 0.7105], ["O", 0.4291, 0.5123, 0.7497], ["O", 0.9974, 0.0095, 0.6166], ["O", 0.2225, 0.6586, 0.8289], ["O", 0.69, 0.3346, 0.6176], ["O", 0.0495, 0.6874, 0.7851], ["Ta", 0.181, 0.6451, 0.9316], ["O", 0.3418, 0.1751, 0.6209], ["O", 0.5188, 0.998, 0.8719], ["O", 0.8415, 0.6506, 0.6175], ["O", 0.5484, 0.1994, 0.8319], ["Ca", 0.9806, 0.8502, 0.6505], ["O", 0.0089, 0.2742, 0.6707], ["O", 0.0599, 0.7112, 0.9159], ["O", 0.076, 0.4648, 0.7597], ["O", 0.3808, 0.8014, 0.9141], ["Ta", 0.2939, 0.8113, 0.6456], ["O", 0.7263, 0.7279, 0.6636], ["O", 0.61, 0.318, 0.96], ["Ta", 0.6391, 0.1683, 0.6422], ["O", 0.4847, 0.1803, 0.7561], ["O", 0.6418, 0.8017, 0.9636], ["Ta", 0.9844, 0.1476, 0.6394], ["O", 0.4743, 0.3045, 0.8694], ["O", 0.167, 0.513, 0.9086], ["O", 0.8069, 0.34, 0.662], ["O", 0.2921, 0.3574, 0.8425], ["O", 0.4795, 0.651, 0.6665], ["Ta", 0.8143, 0.5238, 0.7001], ["Ca", 0.1684, 0.3469, 0.8811], ["O", 0.5582, 0.7203, 0.9148], ["O", 0.8367, 0.6927, 0.9603], ["Ca", 0.1399, 0.2019, 0.7087], ["O", 0.523, 0.5113, 0.9608], ["O", 0.6868, 0.4826, 0.6657], ["O", 0.8112, 0.1505, 0.7695], ["O", 0.3891, 0.3688, 0.6639], ["Ta", 0.4595, 0.8597, 0.7124], ["O", 0.4709, 0.8724, 0.6705], ["O", 0.028, 0.9961, 0.9626], ["Ta", 0.0148, 0.8258, 0.9376], ["O", 0.1499, 0.2916, 0.7559], ["O", 0.9603, 0.887, 0.8055], ["Ta", 0.8558, 0.5101, 0.6371], ["O", 0.8306, 0.2895, 0.9728], ["O", 0.9082, 0.1441, 0.7175], ["O", 0.8743, 0.6758, 0.7207], ["O", 0.1382, 0.3093, 0.6205], ["O", 0.5571, 0.9258, 0.7489], ["O", 0.2204, 0.431, 0.7067], ["Ta", 0.7503, 0.9998, 0.7387], ["Ta", 0.1151, 0.578, 0.7958], ["O", 0.6215, 0.4982, 0.9157], ["Ta", 1.0, 0.2663, 0.7801], ["Ca", 0.2309, 0.4891, 0.6582], ["Ta", 0.1456, 0.1706, 0.94], ["O", 0.0046, 0.1529, 0.9137], ["O", 0.1969, 0.6706, 0.6685], ["Ta", 0.2531, 0.5016, 0.7414], ["O", 0.0297, 0.1582, 0.8052], ["O", 0.8621, 0.9829, 0.6621], ["Ta", 0.5719, 0.1932, 0.8713], ["O", 0.2633, 0.9631, 0.6622], ["O", 0.3248, 0.1905, 0.9607], ["O", 0.5084, 0.0221, 0.6193], ["O", 0.3041, 0.6239, 0.783], ["O", 0.0996, 0.9882, 0.9138], ["O", 0.5231, 0.0008, 0.9657], ["O", 0.5204, 0.1848, 0.6668], ["Ta", 0.6641, 0.6599, 0.9357], ["O", 0.0599, 0.54, 0.9595], ["O", 0.5308, 0.5256, 0.6172], ["Ta", 0.393, 0.2738, 0.8343], ["Ta", 0.4152, 0.7265, 0.818], ["O", 0.8387, 0.164, 0.6191], ["Ta", 0.9334, 0.9825, 0.8886], ["Ta", 0.543, 0.5349, 0.7807], ["O", 0.6498, 0.8535, 0.6219], ["Ta", 0.6578, 0.8558, 0.6606], ["O", 0.8391, 0.8081, 0.9165], ["O", 0.5097, 0.1956, 0.9121], ["O", 0.944, 0.6257, 0.6679], ["O", 0.4894, 0.9051, 0.8096], ["O", 0.9886, 0.8964, 0.862], ["O", 0.33, 0.6977, 0.62], ["Ca", 0.7235, 0.2215, 0.9321], ["O", 0.1585, 0.8163, 0.6195], ["O", 0.4675, 0.7274, 0.8567], ["O", 0.1322, 0.2904, 0.9641], ["O", 0.6743, 0.159, 0.7152], ["Ta", 0.5035, 0.1905, 0.7192], ["O", 0.3412, 0.1847, 0.7035], ["O", 0.0092, 0.1279, 0.8608], ["O", 0.1495, 0.8325, 0.9627], ["Ta", 0.3199, 0.1567, 0.6594], ["O", 0.6531, 0.8861, 0.7049], ["O", 0.1331, 0.119, 0.6638], ["O", 0.7434, 0.9203, 0.8774]]}, "definitions": "The barrier for holes is the channel's valence edge less the insulator's, and that for electrons is the insulator's conduction edge less the channel's. By our own rule, the glass's valence edge passes over one filled level for every 20 anions, which in oxides usually puts it 0.2 to 0.7 eV under the highest, and with nitrogen can put it further. Its conduction edge passes over up to as many empty levels that are spread over fewer than ten atoms.", "run_times": ["r²SCAN and HSE06 on the channel's crystal (4 atoms): 11 s on 16 vCPUs (Intel Xeon).", "melt, quench and vibrations of the glass with PET-MAD, 6 runs (96 atoms): 1,748 to 2,634 s each on 4 vCPUs (AMD EPYC).", "r²SCAN relaxation of the glass in the DFT code, 6 runs (96 atoms): 156 to 643 s each on 16 vCPUs (AMD EPYC, Intel Xeon).", "levels of the glass in the DFT code, once with HSE06 and twice with dielectric-dependent PBE0, 6 runs (96 atoms): 288 to 598 s each on 16 vCPUs (Intel Xeon).", "melt and quench of the insulator on the channel with PET-MAD, 10 runs (289 atoms): 1,158 to 1,967 s each on 16 vCPUs (AMD EPYC, Intel Xeon).", "r²SCAN relaxation of the stack in the DFT code, 10 runs (379 atoms): 460 to 1,231 s each on 16 vCPUs (AMD EPYC, Intel Xeon)."]}